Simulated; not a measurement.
{"formula": "CaNiRuB2", "space_group": "I-4m2", "property": "electron–phonon coupling and superconductivity", "method": {"name": "Harmonic phonons and their coupling to the electrons by linear response in r²SCAN, without spin–orbit coupling, and then the isotropic Eliashberg equations, with an assumed μ* of 0.13, the conventional value (arXiv:cond-mat/9604124), which we take at the phonons' root mean square energy", "program": "dft", "known_error": "In our tests on 39 superconductors it gave 0.3 to 5.5 times the measured transition temperature, and typically 1.3 times, on 20 its λ was typically 1.5 times the value inferred from experiment, and a few metals that hardly superconduct, or don't, got transitions of up to 12 K."}, "notes": ["The mesh of phonons stands for a supercell 11 Å wide. The electrons' smearing of 0.4 eV, with which the phonons were calculated, can hide a weak charge-density wave. For the sums over the Fermi surface, the phonons and their coupling were interpolated onto a much denser mesh.", "A transition temperature of zero means that none was found down to 0.1 K."], "caution": "Some of these results are doubtful; see the notes after them.", "values": {"electron_phonon_coupling_lambda": 0.17, "lambda_by_the_element_that_moves": {"Ca": 0.04, "Ni": 0.04, "Ru": 0.05, "B": 0.05}, "three_lowest_branches_share_of_lambda_percent": 43, "most_strongly_coupled_share_of_the_zone_that_gives_half_of_lambda_percent": 10, "superconducting_temperature_K": 0.0, "superconducting_temperature_at_other_mu_star_K": {"0.10": 0, "0.16": 0}, "superconducting_temperature_anisotropic_K": 0.0, "sommerfeld_coefficient_with_phonon_enhancement_mJ_per_K2_per_mol_of_formula_units": 1.9, "states_of_both_spins_at_fermi_level_per_eV_per_atom": 0.13, "plasma_energy_eV": 2.0, "root_mean_square_fermi_speed_1e6_m_per_s": 0.39, "coupling_weighted_logarithmic_mean_phonon_energy_meV": 24, "coupling_weighted_root_mean_square_phonon_energy_meV": 36, "lambda_times_mean_square_phonon_energy_meV2": 230, "phonon_energy_below_which_half_of_lambda_lies_meV": 23, "highest_phonon_energy_meV": 90}, "structure": {"cell": {"a": 3.706, "c": 9.982}, "sites": [["Ca", "2a", 0, 0, 0], ["Ni", "2c", 0, 0.5, 0.25], ["Ru", "2d", 0, 0.5, 0.75], ["B", "4e", 0, 0, 0.3361]], "relaxed_in": "r²SCAN", "starting_structure": "a calculated one from the Alexandria database"}, "ground_state": {"method": "r²SCAN", "program": "dft", "energy_above_hull_meV_per_atom": 0, "magnetic_order": "none"}, "notes_on_the_results": {"notes": ["With an eighth of the points on the mesh for the Fermi surface, λ comes out within 1%. The full mesh's density of states is within 3% of the converged one. The phonons' own mesh wasn't refined. The phonons were calculated directly at none of the wavevectors that would double the primitive cell, so an instability there could be missed."]}, "run_times": {"this_property": ["r²SCAN single point, 2 runs (5 atoms): 6 s (147 k-points) and 17 s (1,600 k-points) on 4 vCPUs (Intel Xeon).", "r²SCAN relaxation (5 atoms, 576 k-points, 3 steps): 13 s on 4 vCPUs (Intel Xeon).", "r²SCAN DFPT electron–phonon coupling with its ground state, Boltzmann resistivity and Eliashberg equations (5 atoms, 9×9×9 k-mesh, 3×3×3 q-mesh, 22×22×22 fine k- and q-mesh): 13 min on 60 vCPUs (Intel Xeon).", "Together these used 13 vCPU-hours."]}}